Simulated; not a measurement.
{"formula": "TiO2", "space_group": "P4_2/mnm", "property": "a calculation that gave no result", "of": {"calculation": "a search for hops in a learned potential", "settings": {"ion": "O", "by": "interstitial"}}, "method": {"name": "a search for hops in a learned potential, for the crystal as relaxed in r²SCAN", "program": "UPET 0.3.1, and the DFT code"}, "notes": ["The remaining notes are on the crystal's structure and ground state.", "A real form can lie above another if it is made at high pressure or temperature. DFT can also misrank two forms, as r²SCAN puts rutile above anatase, and hcp Co above bcc.", "The gap in r²SCAN is typically 20 to 30% too narrow, by our tests."], "structure": {"cell": {"a": 4.597, "c": 2.953}, "sites": [["Ti", "2a", 0, 0, 0], ["O", "4f", 0.3046, 0.3046, 0]], "relaxed_in": "r²SCAN", "starting_structure": "a measured one from the Crystallography Open Database"}, "ground_state": {"method": "r²SCAN", "program": "dft", "energy_above_hull_meV_per_atom": 14, "magnetic_order": "none"}, "notes_on_the_results": {"notes": ["No barrier is given for interstitial O, since the search in the learned potential failed to reach the saddle of a hop that may decide the barrier, and a second search, in PET-OMat, gave no sound path either. So DFT had no sound path to calculate. The search ran in the learned potential PET-MAD, in a supercell of 48 atoms that repeats every 8.8 Å, with the crystal's lattice held. The interstitial and its saddles were then relaxed again in a cell of 288 atoms (15.0 Å), whose energies are given. The potential has no notion of charge. In PET-MAD the perfect supercell is slightly unstable: relaxed from small random shifts, its atoms end up to 0.06 Å from their sites, and its energy falls by 1.2 meV per atom, or 0.06 eV in all. The hops are those of the distorted supercell, with one of each kind standing for the rest. The interstitial is at (0.16, 0.38, 0.12), with 2 Ti at 1.98 to 2.01 Å and 1 O at 1.45 Å. Energies are counted from the interstitial's lowest form. The lowest hop is one in which 2 atoms move together, by 0.83 and 0.83 Å, with its saddle at 0.05 eV. Of 13 candidate hops, 1 was followed to a saddle. Halfway along, and roughly relaxed by the potential in the smaller cell, one hop whose saddle wasn't reached lies at 0.09 eV. The search broke down there, so that is no result. Every barrier, place, length and energy here, but the perfect crystal's, comes from structures that the learned potential relaxed and DFT didn't. Fixed settings of the search for hops, unless a run says otherwise: BFGS relaxes the defect's forms to 0.015 eV/Å or for 150 steps, whichever comes first. A band starts with 5 to 9 images between its ends, and has springs of 1 eV/Å² and the improved tangent. FIRE moves it to 0.3 eV/Å or for 25 steps, and then, with its top image climbing and looser limits for the others, to 0.04 eV/Å or for 80 steps. A band that passes a resting place is split there. A top image that hasn't settled is then moved on its own, by BFGS. A hop is given up if its ends relax to other places, if over 0.12 eV/Å is left on its top image, or if an atom jumps over 2.2 Å between images. In a larger cell BFGS relaxes each form and saddle to 0.01 eV/Å or for 110 steps, with a saddle kept from moving along its band. Any band still running 120 minutes into the search is stopped, and so is any relaxation at 180 minutes. Within one search, any second potential only recalculates the energies, with no atom moved, and its figures aren't given here.", "The remaining notes are on the crystal's structure and ground state.", "The crystal lies 14 meV per atom above another structure of this formula, a measured one (COD 7206075) in space group I4_1/amd."]}, "run_times": {"this_calculation": ["The learned potential PET-MAD, relaxations and nudged elastic bands for an interstitial's hops (49 atoms, at least 1 path, minima and saddles relaxed again with 289 atoms): 12 min on 16 vCPUs (AMD EPYC).", "The learned potential PET-OMat, relaxations and nudged elastic bands for an interstitial's hops (49 atoms, at least 1 path, minima and saddles relaxed again with 289 atoms): 11 min on 16 vCPUs (AMD EPYC).", "Together these used 6.1 vCPU-hours."]}}